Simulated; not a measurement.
{"formula": "C2H6N4S", "space_group": "P-1", "property": "electric field gradients and quadrupole couplings", "method": {"name": "r²SCAN+rVV10", "program": "dft", "known_error": "In our tests on 74 crystals, 83 quadrupole couplings of various elements lay typically 10% from the measured ones, and within 25% four times in five, though small ones can be far off."}, "notes": ["The gradients are for atoms at rest. Vzz is the tensor's principal value of largest size. A coupling is the size of eQVzz/h, for the isotope's tabulated quadrupole moment Q (Stone, IAEA, INDC(NDS)-0833, 2021). A site's number counts its element's sites in the structure's order.", "Our tests had no ²H, and no ¹⁴N in a molecule. Where water or a CH₃, NH₃ or NH₄ group turns, a measured coupling is an average, and can be far smaller.", "The remaining notes are on the crystal's structure and ground state.", "In a crystal of molecules, the gap in r²SCAN+rVV10 was typically 35 to 45% narrower than by G₀W₀ in our tests."], "caution": "The crystal's structure or ground state is in some doubt; see the notes after the results.", "values": {"sites": {"C1": {"Vzz_1e21_V_per_m2": -3.26, "asymmetry": 0.03}, "C2": {"Vzz_1e21_V_per_m2": -3.35, "asymmetry": 0.01}, "C3": {"Vzz_1e21_V_per_m2": 2.71, "asymmetry": 0.09}, "C4": {"Vzz_1e21_V_per_m2": 2.84, "asymmetry": 0.07}, "H1": {"Vzz_1e21_V_per_m2": 3.44, "asymmetry": 0.17, "isotope": "2H", "quadrupole_coupling_size_MHz": 0.238, "highest_NQR_line_MHz": 0.188}, "H2": {"Vzz_1e21_V_per_m2": 3.43, "asymmetry": 0.17, "isotope": "2H", "quadrupole_coupling_size_MHz": 0.237, "highest_NQR_line_MHz": 0.188}, "H3": {"Vzz_1e21_V_per_m2": 3.28, "asymmetry": 0.18, "isotope": "2H", "quadrupole_coupling_size_MHz": 0.227, "highest_NQR_line_MHz": 0.18}, "H4": {"Vzz_1e21_V_per_m2": 3.5, "asymmetry": 0.19, "isotope": "2H", "quadrupole_coupling_size_MHz": 0.242, "highest_NQR_line_MHz": 0.192}, "H5": {"Vzz_1e21_V_per_m2": 3.47, "asymmetry": 0.18, "isotope": "2H", "quadrupole_coupling_size_MHz": 0.24, "highest_NQR_line_MHz": 0.191}, "H6": {"Vzz_1e21_V_per_m2": 3.56, "asymmetry": 0.18, "isotope": "2H", "quadrupole_coupling_size_MHz": 0.246, "highest_NQR_line_MHz": 0.196}, "H7": {"Vzz_1e21_V_per_m2": 3.34, "asymmetry": 0.17, "isotope": "2H", "quadrupole_coupling_size_MHz": 0.231, "highest_NQR_line_MHz": 0.183}, "H8": {"Vzz_1e21_V_per_m2": 3.58, "asymmetry": 0.18, "isotope": "2H", "quadrupole_coupling_size_MHz": 0.247, "highest_NQR_line_MHz": 0.197}, "H9": {"Vzz_1e21_V_per_m2": 3.49, "asymmetry": 0.18, "isotope": "2H", "quadrupole_coupling_size_MHz": 0.241, "highest_NQR_line_MHz": 0.192}, "H10": {"Vzz_1e21_V_per_m2": 3.48, "asymmetry": 0.18, "isotope": "2H", "quadrupole_coupling_size_MHz": 0.241, "highest_NQR_line_MHz": 0.191}, "H11": {"Vzz_1e21_V_per_m2": 3.55, "asymmetry": 0.18, "isotope": "2H", "quadrupole_coupling_size_MHz": 0.245, "highest_NQR_line_MHz": 0.195}, "H12": {"Vzz_1e21_V_per_m2": 3.59, "asymmetry": 0.19, "isotope": "2H", "quadrupole_coupling_size_MHz": 0.248, "highest_NQR_line_MHz": 0.198}, "N1": {"Vzz_1e21_V_per_m2": -4.87, "asymmetry": 0.03, "Vzz_axis": "towards a neighbouring C", "isotope": "14N", "quadrupole_coupling_size_MHz": 2.41, "highest_NQR_line_MHz": 1.82}, "N2": {"Vzz_1e21_V_per_m2": -4.98, "asymmetry": 0.02, "Vzz_axis": "towards a neighbouring C", "isotope": "14N", "quadrupole_coupling_size_MHz": 2.46, "highest_NQR_line_MHz": 1.86}, "N3": {"Vzz_1e21_V_per_m2": -8.26, "asymmetry": 0.32, "Vzz_axis": "at 88° to the line to its nearest atom, an H", "isotope": "14N", "quadrupole_coupling_size_MHz": 4.08, "highest_NQR_line_MHz": 3.39}, "N4": {"Vzz_1e21_V_per_m2": -8.23, "asymmetry": 0.34, "Vzz_axis": "at 89° to the line to its nearest atom, an H", "isotope": "14N", "quadrupole_coupling_size_MHz": 4.07, "highest_NQR_line_MHz": 3.39}, "N5": {"Vzz_1e21_V_per_m2": -8.17, "asymmetry": 0.34, "Vzz_axis": "at 87° to the line to its nearest atom, an H", "isotope": "14N", "quadrupole_coupling_size_MHz": 4.04, "highest_NQR_line_MHz": 3.37}, "N6": {"Vzz_1e21_V_per_m2": -8.09, "asymmetry": 0.36, "Vzz_axis": "at 82° to the line to its nearest atom, an H", "isotope": "14N", "quadrupole_coupling_size_MHz": 4.0, "highest_NQR_line_MHz": 3.35}, "N7": {"Vzz_1e21_V_per_m2": -8.82, "asymmetry": 0.27, "Vzz_axis": "at 86° to the line to its nearest atom, an H", "isotope": "14N", "quadrupole_coupling_size_MHz": 4.36, "highest_NQR_line_MHz": 3.56}, "N8": {"Vzz_1e21_V_per_m2": -8.83, "asymmetry": 0.25, "Vzz_axis": "at 87° to the line to its nearest atom, an H", "isotope": "14N", "quadrupole_coupling_size_MHz": 4.36, "highest_NQR_line_MHz": 3.55}, "S1": {"Vzz_1e21_V_per_m2": 21.7, "asymmetry": 0.05, "isotope": "33S", "quadrupole_coupling_size_MHz": 36.5, "highest_NQR_line_MHz": 18.3}, "S2": {"Vzz_1e21_V_per_m2": 21.8, "asymmetry": 0.03, "isotope": "33S", "quadrupole_coupling_size_MHz": 36.6, "highest_NQR_line_MHz": 18.3}}}, "structure": {"cell": {"a": 6.637, "b": 6.971, "c": 12.408, "alpha": 91.53, "beta": 104.4, "gamma": 103.35}, "sites": [["C", "2i", 0.0273, 0.4893, 0.3184], ["C", "2i", 0.0452, 0.011, 0.1838], ["C", "2i", 0.2481, 0.0715, 0.5567], ["C", "2i", 0.2899, 0.6003, 0.0334], ["H", "2i", 0.2114, 0.8974, 0.6825], ["H", "2i", 0.2033, 0.4135, 0.8925], ["H", "2i", 0.2022, 0.2213, 0.6873], ["H", "2i", 0.2435, 0.7798, 0.5637], ["H", "2i", 0.2416, 0.3008, 0.0179], ["H", "2i", 0.2367, 0.3591, 0.5738], ["H", "2i", 0.2431, 0.7454, 0.894], ["H", "2i", 0.2863, 0.9559, 0.4131], ["H", "2i", 0.2793, 0.2041, 0.4151], ["H", "2i", 0.3083, 0.8926, 0.0198], ["H", "2i", 0.3318, 0.4935, 0.1867], ["H", "2i", 0.3725, 0.7497, 0.1868], ["N", "2i", 0.1324, 0.0571, 0.8127], ["N", "2i", 0.1411, 0.5646, 0.7465], ["N", "2i", 0.2371, 0.9038, 0.6055], ["N", "2i", 0.226, 0.2301, 0.6097], ["N", "2i", 0.2328, 0.4233, 0.9768], ["N", "2i", 0.2985, 0.7623, 0.9784], ["N", "2i", 0.2841, 0.0806, 0.4557], ["N", "2i", 0.342, 0.616, 0.1445], ["S", "2i", 0.2633, 0.5655, 0.4078], ["S", "2i", 0.2946, 0.107, 0.1825]], "relaxed_in": "r²SCAN+rVV10", "starting_structure": "a measured one from the Crystallography Open Database"}, "ground_state": {"method": "r²SCAN+rVV10", "program": "dft", "energy_above_hull_meV_per_atom": 41, "magnetic_order": "none"}, "notes_on_the_results": {"notes": ["By Löwdin's projections, N3's p orbital along the axis of Vzz holds 1.68 electrons, and the two across it 1.28 each on average; N7's p orbital along the axis of Vzz holds 1.70 electrons, and the two across it 1.28 each on average; N8's p orbital along the axis of Vzz holds 1.69 electrons, and the two across it 1.28 each on average. These counts move charge from anions to cations, so they compare only between sites with like neighbours, and to about 0.03 electron. In our tests such counts followed large changes of a gradient, but not always those of about 10%.", "The remaining notes are on the crystal's structure and ground state.", "Another structure of this formula, a measured one (COD 2016488) in space group C2/c, made of separate C₂H₆N₄S molecules, lies 6 meV per atom below the crystal."]}, "run_times": {"this_property": ["r²SCAN+rVV10 single point with electric field gradients (52 atoms, 80 k-points): 26 s on 16 vCPUs (AMD EPYC).", "r²SCAN+rVV10 single point (52 atoms, 80 k-points): 28 s on 16 vCPUs (AMD EPYC).", "Together these used 14 vCPU-minutes."]}}